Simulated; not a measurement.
{"material": "amorphous SiO₂/largely crystalline HfO₂ with an oxide layer of 50% La and 50% Li", "family": "dipole layers between amorphous silica and largely crystalline hafnia", "design": {"dopant": "La", "codopant": "Li", "share": 50}, "added_cations_1e14_per_cm2": {"La": 3.63, "Li": 3.63}, "method": "Learned potentials made this structure. NEP89 quenched the two films, and PET-MAD relaxed them, and then, with every mass set to 25 u, melted the middle of the stack at 5000 K, held it at 3200 K for 4.5 ps, cooled it to 1400 K in 9 ps and then to 100 K, and relaxed it. r²SCAN at 500 eV (PAW, Γ point, dipole correction) then relaxed it for up to 12 steps, towards 0.12 eV/Å. Atoms tagged 0 stayed where the potentials put them, and those tagged 2 moved as one body. The undoped stacks' and crystalline oxides' values were calculated beforehand in the DFT code, with the same PAW files. A threshold shift is the vacuum step of a blank, which is the same stack with a layer of HfO₂, less this stack's.", "check_against_measurements": "This method missed its check: for six elements, differences between mean shifts were 0.32 V off, where 0.25 was allowed and predicting no change gives 0.44. That supports a large change's direction, and not its size. The other quantities are unchecked. No measured shift was compared for Li.", "limits": "There is no silicon channel, gate metal or fixed charge, and the layer was put at the interface by hand. The potentials have no explicit long-range electrostatics. PET-MAD's energies favour large dipoles more than r²SCAN's do, so it probably exaggerates differences between layers. The slab's free faces can set its gap. The melt's height is fixed by an assumed volume for each oxide, which the added thickness mostly repeats.", "note": "This is one small glass. Its step scatters from glass to glass by 0.6 to 1.2 V, depending on the layer, so only the mean of many is a prediction. A state's shares are as the DFT code divides it among the atoms, and another division would give other shares.", "zero_of_the_shifts": "The blank only adds HfO₂ to HfO₂, which should shift nothing, yet its vacuum step lies 0.26 ± 0.05 V from that of the stack with no layer, for an unknown cause. So the zero of these shifts is unsure by about that much, and those from the blank were mostly more negative than the measured ones.", "threshold_shift_of_all_cells_V": {"mean": -0.989, "standard_error": 0.079, "cells": 128, "mean_from_the_stack_with_no_layer": -0.724}, "r2SCAN": {"vacuum_step_hafnia_less_silica_eV": -0.492, "slab_gap_eV": 4.272, "highest_filled_state_shares": {"Si": 0.0, "O": 0.95, "Hf": 0.05, "La": 0.0, "Li": 0.0}, "lowest_empty_state_shares": {"Si": 0.02, "O": 0.39, "Hf": 0.39, "La": 0.2, "Li": 0.0}, "threshold_shift_V": -1.135, "largest_force_left_eV_per_angstrom": 0.09, "dopants": {"La": {"effective_coordination_number": 5.25, "oxygen_bond_angstrom": 2.429, "share_of_its_oxygens_on_Si": 0.56, "share_of_its_oxygens_on_Hf": 0.5}, "Li": {"effective_coordination_number": 3.13, "oxygen_bond_angstrom": 1.942, "share_of_its_oxygens_on_Si": 0.82, "share_of_its_oxygens_on_Hf": 0.27}}, "Si_O_Si_bridges": 42, "oxygens_on_one_Si": 12, "O_O_bonds": 0}, "structure_from_the_learned_potentials": {"cell_angstrom": [10.5, 10.5, 28.0], "elements": "Si Si O O Si O O Si O Si Si Si O O O O Si Si O O O O Si O O O O O Si O Si O O O O O Si O Si O Si O O O O O O O O O Si O Si Si Si Si O Si O O O O O Si Si O O O O O O Si O O O O O O Hf O O O O O Hf O O Hf O Hf O O Hf O O O Hf Hf O Hf Hf O O Hf O O O O Hf Hf O Hf Hf Hf O O O O Hf O O O O O O O Hf O Hf Hf O O Hf O O O O Hf Hf Hf O Hf O O O O La O O O O Li Li La Li La La O Li O", "tags": "1001111011100101110100101010010110101001110001111110100011100001001110101122122121122222211111211212222112122221212111122211111121222121212111221111111111111111", "positions_angstrom": [[6.169, 6.382, 11.394], [10.06, 7.42, 6.208], [2.42, 7.739, 7.347], [3.655, 8.247, 9.754], [10.151, 9.221, 15.26], [0.78, 3.304, 9.542], [6.392, 6.04, 9.816], [6.4, 3.985, 6.755], [5.406, 10.097, 10.324], [1.719, 3.273, 13.882], [7.668, 0.149, 14.322], [7.18, 6.887, 5.902], [9.618, 8.591, 7.26], [4.72, 2.475, 12.005], [2.889, 2.609, 8.271], [0.652, 9.422, 9.672], [0.935, 2.453, 10.929], [7.326, 4.702, 9.504], [6.654, 5.325, 5.812], [10.16, 5.659, 12.301], [2.307, 5.9, 5.551], [6.117, 7.909, 5.172], [5.153, 3.724, 11.151], [0.992, 3.598, 6.745], [4.135, 4.161, 9.935], [8.722, 7.001, 5.343], [9.522, 7.558, 10.529], [6.251, 1.048, 8.319], [8.091, 9.01, 7.625], [5.369, 7.744, 11.677], [3.432, 8.661, 8.197], [1.87, 1.091, 10.508], [1.624, 3.152, 12.209], [0.709, 1.144, 8.192], [6.607, 3.55, 10.396], [4.889, 4.062, 7.324], [9.1, 6.169, 11.262], [2.571, 5.163, 8.025], [4.986, 8.916, 5.797], [1.037, 8.362, 12.088], [1.542, 0.141, 9.145], [9.484, 9.946, 11.676], [0.806, 8.001, 5.304], [0.138, 6.085, 6.969], [6.625, 2.439, 6.174], [9.14, 10.488, 15.064], [7.605, 1.026, 10.629], [1.16, 1.861, 14.504], [9.95, 2.001, 11.397], [8.773, 5.071, 10.1], [4.474, 8.926, 11.003], [2.778, 10.134, 8.19], [10.45, 8.792, 11.01], [1.266, 2.675, 8.08], [3.678, 4.028, 8.391], [6.469, 0.862, 6.694], [3.691, 9.692, 12.165], [8.805, 0.905, 11.686], [6.697, 0.902, 15.354], [7.447, 4.266, 7.954], [7.717, 10.283, 6.638], [4.834, 8.659, 7.403], [3.55, 8.438, 5.11], [6.734, 0.166, 9.598], [1.484, 5.181, 6.8], [7.299, 7.582, 7.388], [3.229, 3.67, 14.283], [7.728, 9.472, 9.121], [7.012, 9.351, 13.697], [5.354, 0.035, 5.769], [8.172, 1.262, 13.16], [2.321, 7.546, 5.732], [3.418, 7.085, 14.338], [3.67, 0.646, 14.941], [3.797, 4.199, 22.839], [6.242, 7.693, 22.887], [7.903, 0.717, 19.215], [6.562, 5.942, 21.075], [7.678, 0.694, 21.354], [5.244, 5.325, 17.457], [3.841, 5.938, 20.878], [9.67, 7.881, 14.534], [2.665, 7.711, 19.208], [9.095, 9.441, 20.878], [7.679, 4.193, 21.361], [9.049, 7.694, 22.835], [3.796, 0.694, 22.83], [2.43, 7.691, 21.356], [6.237, 0.689, 22.879], [1.327, 4.242, 17.543], [5.296, 9.539, 17.015], [8.032, 2.321, 17.208], [9.28, 9.514, 18.742], [7.87, 6.033, 17.322], [9.043, 0.696, 22.831], [10.488, 7.768, 19.088], [1.331, 7.693, 17.632], [10.343, 5.941, 22.464], [10.342, 8.95, 16.871], [2.43, 4.193, 21.361], [5.095, 9.439, 22.458], [6.56, 2.444, 21.072], [1.315, 9.442, 21.076], [6.883, 4.132, 17.342], [10.417, 2.976, 16.908], [6.241, 4.188, 22.89], [7.948, 7.684, 19.232], [9.089, 2.447, 20.878], [5.092, 5.94, 22.466], [2.427, 0.693, 21.359], [3.84, 2.449, 20.88], [9.268, 5.995, 18.778], [7.682, 7.691, 21.36], [3.825, 2.231, 18.751], [1.311, 5.941, 21.069], [2.521, 2.401, 17.165], [6.098, 7.313, 15.525], [7.794, 9.464, 17.331], [9.424, 2.374, 18.721], [9.047, 4.199, 22.836], [3.843, 9.439, 20.874], [1.31, 2.442, 21.069], [2.71, 0.627, 19.26], [5.465, 2.633, 17.588], [2.907, 4.174, 19.122], [0.096, 4.188, 19.099], [2.093, 0.709, 15.945], [10.398, 0.661, 18.598], [10.342, 9.441, 22.465], [3.932, 6.042, 18.751], [0.992, 7.689, 22.886], [0.986, 0.693, 22.888], [5.092, 2.442, 22.465], [5.168, 0.615, 18.961], [0.99, 4.189, 22.886], [7.967, 4.192, 19.163], [3.799, 7.692, 22.829], [3.971, 9.488, 18.671], [10.341, 2.442, 22.463], [6.668, 7.759, 17.41], [0.177, 5.983, 17.211], [6.597, 0.73, 17.493], [6.566, 9.44, 21.067], [9.089, 5.944, 20.878], [5.156, 7.688, 18.772], [2.635, 6.032, 17.191], [1.069, 6.68, 13.746], [7.138, 4.154, 15.381], [7.651, 6.504, 12.082], [1.151, 9.654, 14.783], [0.68, 4.364, 14.51], [4.368, 2.138, 13.867], [1.929, 9.764, 12.937], [4.762, 9.057, 14.598], [3.832, 1.008, 11.333], [4.758, 5.41, 14.919], [9.13, 2.969, 15.022], [2.548, 9.404, 17.141], [7.881, 7.665, 13.883], [5.354, 5.123, 12.091]]}, "structure_after_r2SCAN": {"cell_angstrom": [10.5, 10.5, 28.0], "elements": "Si Si O O Si O O Si O Si Si Si O O O O Si Si O O O O Si O O O O O Si O Si O O O O O Si O Si O Si O O O O O O O O O Si O Si Si Si Si O Si O O O O O Si Si O O O O O O Si O O O O O O Hf O O O O O Hf O O Hf O Hf O O Hf O O O Hf Hf O Hf Hf O O Hf O O O O Hf Hf O Hf Hf Hf O O O O Hf O O O O O O O Hf O Hf Hf O O Hf O O O O Hf Hf Hf O Hf O O O O La O O O O Li Li La Li La La O Li O", "tags": "1001111011100101110100101010010110101001110001111110100011100001001110101122122121122222211111211212222112122221212111122211111121222121212111221111111111111111", "positions_angstrom": [[6.179, 6.348, 11.354], [10.06, 7.42, 6.208], [2.42, 7.739, 7.347], [3.691, 8.232, 9.732], [10.165, 9.177, 14.957], [0.791, 3.316, 9.528], [6.411, 6.031, 9.777], [6.4, 3.985, 6.755], [5.497, 10.082, 10.32], [2.033, 3.179, 13.761], [7.682, 0.101, 14.076], [7.18, 6.887, 5.902], [9.618, 8.591, 7.26], [4.836, 2.377, 11.917], [2.889, 2.609, 8.271], [0.645, 9.377, 9.59], [1.014, 2.483, 10.914], [7.356, 4.7, 9.495], [6.654, 5.325, 5.812], [10.096, 5.448, 12.366], [2.307, 5.9, 5.551], [6.117, 7.909, 5.172], [5.19, 3.67, 11.109], [0.992, 3.598, 6.745], [4.15, 4.14, 9.923], [8.722, 7.001, 5.343], [9.552, 7.489, 10.611], [6.251, 1.048, 8.319], [8.091, 9.01, 7.625], [5.388, 7.713, 11.638], [3.432, 8.661, 8.197], [1.867, 1.071, 10.495], [1.797, 3.254, 12.094], [0.709, 1.144, 8.192], [6.646, 3.54, 10.367], [4.889, 4.062, 7.324], [9.108, 6.086, 11.312], [2.571, 5.163, 8.025], [4.986, 8.916, 5.797], [1.159, 8.316, 11.944], [1.531, 0.125, 9.133], [9.597, 9.975, 11.6], [0.806, 8.001, 5.304], [0.138, 6.085, 6.969], [6.625, 2.439, 6.174], [9.153, 10.452, 14.816], [7.771, 1.079, 10.462], [1.319, 1.785, 14.202], [10.047, 2.069, 11.471], [8.806, 5.054, 10.082], [4.533, 8.916, 10.954], [2.778, 10.134, 8.19], [10.496, 8.752, 10.963], [1.266, 2.675, 8.08], [3.678, 4.028, 8.391], [6.469, 0.862, 6.694], [3.729, 9.697, 12.08], [8.908, 0.926, 11.58], [6.615, 0.8, 15.049], [7.447, 4.266, 7.954], [7.717, 10.283, 6.638], [4.834, 8.659, 7.403], [3.55, 8.438, 5.11], [6.794, 0.175, 9.579], [1.484, 5.181, 6.8], [7.299, 7.582, 7.388], [3.57, 3.434, 14.116], [7.753, 9.448, 9.119], [7.072, 9.315, 13.392], [5.354, 0.035, 5.769], [8.166, 1.282, 12.989], [2.321, 7.546, 5.732], [3.456, 7.024, 14.081], [3.718, 0.528, 14.782], [3.971, 4.077, 22.441], [6.416, 7.571, 22.489], [8.074, 0.609, 18.827], [6.736, 5.819, 20.677], [7.852, 0.571, 20.957], [5.432, 5.24, 17.12], [4.015, 5.816, 20.48], [9.668, 7.854, 14.221], [2.811, 7.585, 18.827], [9.269, 9.319, 20.48], [7.853, 4.07, 20.963], [9.223, 7.571, 22.438], [3.97, 0.572, 22.432], [2.604, 7.568, 20.958], [6.411, 0.566, 22.482], [1.467, 4.15, 17.005], [5.439, 9.39, 16.708], [8.147, 2.202, 16.802], [9.422, 9.403, 18.352], [8.041, 5.899, 16.938], [9.217, 0.573, 22.433], [10.643, 7.641, 18.725], [1.473, 7.586, 17.266], [10.517, 5.819, 22.066], [10.445, 8.84, 16.538], [2.604, 4.07, 20.963], [5.269, 9.317, 22.06], [6.734, 2.321, 20.674], [1.489, 9.32, 20.679], [7.039, 4.004, 16.973], [10.504, 2.857, 16.478], [6.415, 4.066, 22.492], [8.105, 7.565, 18.836], [9.263, 2.324, 20.48], [5.266, 5.818, 22.068], [2.601, 0.571, 20.961], [4.014, 2.327, 20.482], [9.451, 5.872, 18.372], [7.856, 7.569, 20.962], [3.944, 2.14, 18.37], [1.485, 5.818, 20.671], [2.612, 2.329, 16.81], [6.269, 7.223, 15.165], [7.912, 9.348, 16.968], [9.573, 2.271, 18.294], [9.221, 4.077, 22.438], [4.017, 9.317, 20.476], [1.484, 2.32, 20.671], [2.846, 0.512, 18.845], [5.592, 2.546, 17.247], [3.057, 4.073, 18.726], [0.249, 4.104, 18.608], [2.118, 0.592, 15.728], [10.551, 0.553, 18.13], [10.516, 9.318, 22.068], [4.065, 5.918, 18.373], [1.166, 7.567, 22.488], [1.16, 0.571, 22.49], [5.266, 2.319, 22.067], [5.298, 0.513, 18.604], [1.164, 4.067, 22.488], [8.126, 4.058, 18.774], [3.973, 7.57, 22.431], [4.114, 9.362, 18.306], [10.515, 2.32, 22.065], [6.81, 7.624, 17.086], [0.314, 5.931, 16.759], [6.715, 0.621, 17.164], [6.74, 9.318, 20.669], [9.263, 5.821, 20.48], [5.297, 7.559, 18.434], [2.809, 5.934, 16.784], [1.153, 6.654, 13.612], [7.258, 4.054, 15.005], [7.643, 6.422, 12.071], [1.158, 9.623, 14.49], [1.174, 4.329, 14.569], [4.772, 1.945, 13.89], [1.962, 9.788, 12.764], [4.821, 8.987, 14.366], [3.842, 0.987, 11.343], [4.842, 5.345, 14.684], [9.284, 3.035, 14.586], [2.677, 9.255, 16.774], [7.809, 7.577, 13.828], [5.351, 5.087, 12.03]]}, "run_times": ["melt and quench of 2 cells with the learned potential PET-MAD, 64 runs (160 atoms): 3,018 to 5,734 s each on 4 vCPUs (AMD EPYC, Intel Xeon).", "r²SCAN relaxation, 128 runs (160 atoms): 147 to 932 s each on 16 vCPUs (AMD EPYC, Intel Xeon).", "HSE06 single point, 4 runs (160 atoms): 391 to 880 s each on 16 vCPUs (AMD EPYC, Intel Xeon)."]}